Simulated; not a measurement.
{"formula": "AgGaS2", "space_group": "I-42d", "property": "relaxed structure and ground state", "method": {"name": "AM05", "program": "VASP 6.6.1", "in_general": "The crystal is relaxed with density functional theory in VASP, a plane-wave PAW code, using AM05, a GGA functional, with spin. DFT starts from a learned potential's guess (PET-MAD or PET-OMat) where that lies near the starting structure, and from the starting structure too where the guess goes far. A few collinear magnetic orders are tried wherever a moment survives, and the relaxation keeps the starting symmetry unless such an order lowers it. All this is at 0 K, for perfectly ordered crystals, without zero-point energy, spin–orbit coupling, a Hubbard U or long-range dispersion forces. VASP gives the energies, forces and stresses, and our own optimiser moves the atoms and the cell, with the stress corrected for the finite cutoff."}, "values": {"volume_Å3_per_atom": 21.14, "density_g_per_cm3": 4.75, "band_gap_eV": 1.01, "least_direct_gap_eV": 1.01, "magnetic_order": "none"}, "structure": {"cell": {"a": 5.666, "c": 10.535}, "sites": [["Ag", "4a", 0, 0, 0], ["Ga", "4b", 0, 0, 0.5], ["S", "8d", 0.2826, 0.25, 0.125]], "relaxed_in": "AM05", "starting_structure": "a measured one from the Crystallography Open Database", "before_relaxation": {"space_group": "I-42d", "cell": {"a": 5.743, "c": 10.26}, "sites": [["Ag", "4a", 0, 0, 0], ["Ga", "4b", 0, 0, 0.5], ["S", "8d", 0.28, 0.25, 0.125]]}}, "measured": ["Measured at an unlisted temperature: a = 5.743 Å and c = 10.260 Å (Hahn et al., Zeitschrift für anorganische und allgemeine Chemie, 1953; COD 1509348). The relaxed volume is 0.1% smaller. In the measured cell, the relaxed fractional coordinates put every atom within 0.02 Å of its measured place."], "notes_on_the_results": {"notes": ["Relaxed AgGaS₂: space group I-42d, 8 atoms in the primitive cell, 21.14 Å³ per atom, 4.75 g/cm³", "Neighbours: Ag has 4 S at 2.51 Å [AgS₄ tetrahedron, angles 106 to 117°]. Ga has 4 S at 2.29 Å [GaS₄ tetrahedron]. S has 2 Ga at 2.29 Å and 2 Ag at 2.51 Å. The shortest Ag–Ag distance is 3.87 Å, Ag–Ga 3.87 Å and Ga–Ga 3.87 Å.", "Elemental S couldn't be calculated in AM05, so there is no formation energy.", "Magnetism: no moments survive from a start with parallel spins.", "Band gap (AM05): 1.01 eV, direct, at Γ."]}, "run_times": {"this_calculation": ["VASP, AM05 single point, 2 runs (8 atoms): 44 s (147 k-points) and 62 s (32 k-points, spin-polarised, light settings) on 16 vCPUs (AMD EPYC).", "The learned potential PET-OMat, finite-difference Hessian to precondition DFT's relaxation (8 atoms): 7 s on 4 vCPUs (Intel Xeon).", "VASP, AM05 relaxation (8 atoms, 32 k-points, 4 steps): 3.5 min on 16 vCPUs (AMD EPYC).", "VASP, AM05 single point with band energies (8 atoms, 75 k-points, bands at 53 k-points): 53 s on 16 vCPUs (AMD EPYC).", "Together these used 99 vCPU-minutes."]}}